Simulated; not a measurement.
{"formula": "IrGeP", "space_group": "Pmn2_1", "property": "elastic stiffness", "method": {"name": "r²SCAN, from the stresses under strains of about 1% with the atoms relaxed, at 0 K", "program": "dft", "known_error": "In our tests of r²SCAN on semiconductors and insulators without moments, the bulk modulus was typically 6% from the measured one (167 crystals), and the shear modulus 4%, mostly too high (57)."}, "notes": ["The constants are the independent ones, in Voigt's notation, with x along a and y in the plane of a and b.", "The first three moduli are a polycrystal's, as Hill's means of Reuss's and Voigt's bounds, and they give the sound speeds and the Debye temperature. The hydrostatic bulk modulus is a single crystal's, in the limit of zero pressure. The minimum conductivity is Cahill's estimate of what vibrations alone would carry in the same solid fully disordered, at high temperature, and isn't the crystal's.", "An elastically stable crystal can still have unstable vibrations.", "The values leave out spin–orbit coupling."], "caution": "The crystal's structure or ground state is in some doubt; see the notes after the results.", "structure": {"cell": {"a": 2.904, "b": 5.388, "c": 6.101}, "sites": [["Ir", "2a", 0, 0.2265, 0], ["Ge", "2a", 0, 0.4099, 0.3724], ["P", "2a", 0, 0.0816, 0.6323]], "relaxed_in": "r²SCAN", "starting_structure": "a calculated one from the Alexandria database"}, "values": {"bulk_modulus_GPa": 183, "shear_modulus_GPa": 127, "young_modulus_GPa": 310, "poisson_ratio": 0.22, "elastically_stable": true, "elastic_constants_GPa": {"C11": 303, "C12": 116, "C13": 47.5, "C22": 360, "C23": 121, "C33": 442, "C44": 159, "C55": 80.6, "C66": 150}, "density_g_per_cm3": 10.3, "hydrostatic_bulk_modulus_GPa": 181, "bulk_modulus_bounds_GPa": [181, 186], "shear_modulus_bounds_GPa": [122, 132], "universal_anisotropy_index": 0.47, "bulk_over_shear_modulus": 1.44, "young_moduli_along_x_y_z_GPa": [265, 291, 401], "linear_compressibilities_along_x_y_z_per_TPa": [2.5, 1.43, 1.6], "longitudinal_sound_speed_km_per_s": 5.86, "transverse_sound_speed_km_per_s": 3.51, "mean_sound_speed_km_per_s": 3.89, "debye_temperature_K": 460, "minimum_lattice_thermal_conductivity_W_per_m_K": 1.1}, "ground_state": {"method": "r²SCAN", "program": "dft", "energy_above_hull_meV_per_atom": 10, "magnetic_order": "none"}, "notes_on_the_results": {"notes": ["The remaining notes are on the crystal's structure and ground state.", "In r²SCAN, a gap as narrow as this crystal's is often half the real one, or less."]}, "run_times": {"this_property": ["r²SCAN relaxation in a fixed cell for the elastic constants, 6 runs (6 atoms, 3,289 k-points): from 2.0 min (4 steps) to 4.6 min (6 steps) on 16 vCPUs (AMD EPYC), summing to 17 min."]}}